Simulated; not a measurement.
{"formula": "Sr3AgFe2O8", "space_group": "Pmm2", "property": "magnetocrystalline anisotropy and orbital moments", "method": {"name": "r²SCAN with spin–orbit coupling, by second variation with a local stand-in for r²SCAN's exchange–correlation kernel in the spins' response", "program": "dft", "known_error": "On 20 ferromagnetic metals in our tests, given their measured structures and orders, it had the measured easy direction for 15 and the anisotropy constant within a factor of two for 10, but another order can reverse its sign."}, "notes": ["The finest k-mesh has 1,600 points, with 106 empty bands and a smearing of 0.1 eV.", "An element's sites are numbered as they come in the structure.", "The remaining notes are on the crystal's structure and ground state.", "r²SCAN+U can choose the wrong magnetic order, or give one to a crystal that really has none."], "caution": "The crystal's structure or ground state is in some doubt; see the notes after the results.", "values": {"anisotropy_constant_MJ_per_m3": null}, "structure": {"cell": {"a": 3.896, "b": 12.167, "c": 3.779}, "sites": [["Ag", "1a", 0, 0, 0], ["Sr", "1d", 0.5, 0.5, 0.4677], ["Sr", "2h", 0.5, 0.1878, 0.4648], ["Fe", "2g", 0, 0.3402, 0.9672], ["O", "1b", 0, 0.5, 0.9675], ["O", "1c", 0.5, 0, 0.1285], ["O", "2g", 0, 0.1674, 0.9586], ["O", "2g", 0, 0.3343, 0.4676], ["O", "2h", 0.5, 0.3368, 0.9694]], "relaxed_in": "r²SCAN+U (U = 2.5 eV on Fe)", "starting_structure": "a calculated one, made by putting other elements into a structure from the Materials Project or the Crystallography Open Database and relaxing it with the learned potential PET-OMat"}, "ground_state": {"method": "r²SCAN+U", "program": "dft", "energy_above_hull_meV_per_atom": 24, "magnetic_order": "antiferromagnetic"}, "notes_on_the_results": {"notes": ["None of the figures below is given as a value, since it is an oxide or a halide that comes out as a metal, which is often false and then spoils the anisotropy.", "Spin–orbit coupling is added to the collinear state by second variation. In r²SCAN the spin moments within atomic spheres are Fe ±3.33, O4 ±0.15, O5 ±0.13 μB. This calculation leaves out the U, so its moments and gap differ from the ground state's.", "The easiest direction comes out as a. Spins along c cost 0.0342 meV per magnetic atom more, and along b, the hardest, 0.0514. The barrier between the first two is K = 0.061 MJ/m³, to within about 0.013 from the k-points and their smearing.", "Orbital moments within atomic spheres, in second variation, with the spins along a and then along c, and positive where parallel to the atom's spin: Fe 0.011 and 0.012; O4 0.003 and −0.001; O5 −0.001 and 0.002 μB.", "In the calculated order, spins are parallel out to 3.78 Å, and opposed in 1/3 of the Fe–Fe pairs at 3.89 Å and in 1/3 at 5.43 Å. The real crystal's pattern can be another.", "The remaining notes are on the crystal's structure and ground state.", "The crystal comes out as a metal with its U, which suits insulators: a U favours moments, and an order of charges or orbitals that would open a gap can be missed."]}, "run_times": {"this_property": ["r²SCAN single point with force-theorem magnetic anisotropy, 2 runs (14 atoms, 200 k-points, spin-polarised): 87 s and 5.8 min (1,600-point k-mesh for the non-self-consistent bands) on 16 vCPUs (AMD EPYC).", "pymatgen, Ewald sums of magnetic dipoles: 1 s on 4 vCPUs (AMD EPYC).", "Together these used 1.9 vCPU-hours."]}}